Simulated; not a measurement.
{"formula": "ZnSO4", "space_group": "F-43m", "property": "Raman spectrum", "method": {"name": "harmonic modes at Γ, from force constants, Born charges and Raman tensors by perturbation theory in r²SCAN, with Placzek's formula for a powder's areas at 532 nm and 300 K, off resonance", "program": "The DFT code, with our own scripts for the modes, their symmetries and their areas", "known_error": "In our tests on 40 insulators, half of 110 measured Raman lines were met within 1.4%, and nine in ten within 7%; none of those crystals had an imaginary mode at Γ."}, "notes": ["Strongest means of largest area. Widths aren't calculated, and a narrow line may stand taller.", "Only a few kinds of bond are examined in naming a mode's motion, so it may also stretch others.", "Stability away from Γ wasn't calculated.", "The remaining notes are on the crystal's structure and ground state.", "A real form can lie above another if it is made at high pressure or temperature. DFT can also misrank two forms, as r²SCAN puts rutile above anatase, and hcp Co above bcc.", "The gap in r²SCAN is typically 20 to 30% too narrow, by our tests."], "caution": "Some of these results are doubtful; see the notes after them.", "values": {"lines_allowed_by_symmetry": 5, "strongest_line_cm-1": null, "strongest_line_percent_of_area": null, "strongest_line_efficiency_1e-9_per_cm_per_sr": null, "total_efficiency_1e-9_per_cm_per_sr": null, "lines": [{"frequency_cm-1": 231, "symmetry": "T2", "area_percent_of_strongest": null, "kinetic_energy_and_motion": "Zn 55%, O 40%"}, {"frequency_cm-1": 392, "symmetry": "E", "area_percent_of_strongest": null, "kinetic_energy_and_motion": "O 100%; bends SO₄ groups"}, {"frequency_cm-1": 609, "symmetry": "T2", "area_percent_of_strongest": null, "kinetic_energy_and_motion": "O 60%, S 36%; bends SO₄ groups"}, {"frequency_cm-1": 1135, "symmetry": "A1", "area_percent_of_strongest": null, "kinetic_energy_and_motion": "O 100%; stretches S–O symmetrically"}, {"frequency_cm-1": 1172, "symmetry": "T2", "area_percent_of_strongest": null, "kinetic_energy_and_motion": "O 61%, S 39%; stretches S–O antisymmetrically"}], "optical_modes_by_where_symmetry_allows_them": {"Raman": "A1 + E", "Raman and infrared": "3T2", "neither Raman nor infrared": "T1"}, "mean_electronic_permittivity": 1.99}, "structure": {"cell": {"a": 7.789}, "sites": [["Zn", "4a", 0, 0, 0], ["S", "4c", 0.25, 0.25, 0.25], ["O", "16e", 0.1414, 0.1414, 0.1414]], "relaxed_in": "r²SCAN", "starting_structure": "a calculated one from the Materials Project"}, "ground_state": {"method": "r²SCAN", "program": "dft", "energy_above_hull_meV_per_atom": 97, "magnetic_order": "none"}, "notes_on_the_results": {"notes": ["By the unsettled areas, the line of largest area, at 1135 cm⁻¹ and of symmetry A1, has an efficiency of 66.1 × 10⁻⁹ per cm and steradian, and 62% of the area of all the transverse lines. Together, they have 107 × 10⁻⁹ per cm and steradian.", "No strongest line or area counts as a value, since the structure is unstable as calculated.", "In the vibration at 1135 cm⁻¹, with the largest move of an atom taken as 0.1 Å, the first-order changes of length include +0.10 Å for S–O (1.46 Å long) and −0.10 Å for Zn–O (1.91 Å long).", "An imaginary frequency means that in r²SCAN the crystal would distort along that vibration. Moving the atoms along the vibration at 123i cm⁻¹ would lower the space group to I-4, R3 or Cm, or further, depending on how its components are combined.", "Polar modes are given at their transverse frequencies, with only the Raman area that is scattered within about 15 cm⁻¹ of those. Their longitudinal and oblique waves scatter at other frequencies, up to 1280 cm⁻¹, and are left out of the lines, the total and the shares.", "An imaginary mode, T1 at 123i cm⁻¹, isn't Raman-active, and so isn't among the lines.", "The remaining notes are on the crystal's structure and ground state.", "The crystal lies 97 meV per atom above another structure of this formula, one built by analogy with a form of MgSO₄, in space group Cmcm.", "Another structure of this formula, a measured one (COD 9009831) in space group Pnma, lies 94 meV per atom below the crystal."]}, "run_times": {"this_property": ["r²SCAN DFPT Γ-point phonons, permittivity and Born charges with their ground state (6 atoms, 4×4×4 k-mesh, further k-points of its own for the field's response): 24 s on 4 vCPUs (AMD EPYC).", "r²SCAN DFPT Raman tensors and χ⁽²⁾ with their ground state (6 atoms, 3×3×3 k-mesh, 4×4×4 k-mesh for the density and further k-points of its own for the field's response): 14 s on 16 vCPUs (AMD EPYC).", "Together these used 5.3 vCPU-minutes."]}}